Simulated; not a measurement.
{"material": "amorphous SiO₂/largely crystalline HfO₂ with an oxide layer of 75% Eu and 25% Rb", "family": "dipole layers between amorphous silica and largely crystalline hafnia", "design": {"dopant": "Rb", "codopant": "Eu", "share": 75}, "added_cations_1e14_per_cm2": {"Eu": 5.44, "Rb": 1.81}, "method": "Learned potentials made this structure. NEP89 quenched the two films, and PET-MAD relaxed them, and then, with every mass set to 25 u, melted the middle of the stack at 5000 K, held it at 3200 K for 4.5 ps, cooled it to 1400 K in 9 ps and then to 100 K, and relaxed it. r²SCAN in VASP at 420 eV (PAW, Γ point, dipole correction) then relaxed it for up to 12 steps, towards 0.12 eV/Å. Atoms tagged 0 stayed where the potentials put them, and those tagged 2 moved as one body. A threshold shift is the vacuum step of a blank, which is the same stack with a layer of HfO₂, less this stack's. The learned potential is poor for open 4f shells, so it melted Y in place of Eu, and only the DFT relaxation tells the two apart. There Eu is trivalent, with its 4f electrons held in the core, so their levels are left out of the gap. Our DFT code has no PAW file of Eu, Gd or Yb with 4f in the core, so VASP calculated these cells. The undoped ones are our DFT code's.", "check_against_measurements": "This method missed its check: for six elements, differences between mean shifts were 0.32 V off, where 0.25 was allowed and predicting no change gives 0.44. That supports a large change's direction, and not its size. The other quantities are unchecked. No measured shift was compared for Eu. No measured shift was compared for Rb.", "limits": "There is no silicon channel, gate metal or fixed charge, and the layer was put at the interface by hand. The potentials have no explicit long-range electrostatics. PET-MAD's energies favour large dipoles more than r²SCAN's do, so it probably exaggerates differences between layers. The slab's free faces can set its gap. The melt's height is fixed by an assumed volume for each oxide, which the added thickness mostly repeats.", "note": "This is one small glass. Its step scatters from glass to glass by 0.6 to 1.2 V, depending on the layer, so only the mean of many is a prediction. A state's shares are of its weight inside VASP's PAW spheres, and another division would give other shares.", "zero_of_the_shifts": "The blank only adds HfO₂ to HfO₂, which should shift nothing, yet its vacuum step lies 0.26 ± 0.05 V from that of the stack with no layer, for an unknown cause. So the zero of these shifts is unsure by about that much, and those from the blank were mostly more negative than the measured ones.", "threshold_shift_of_all_cells_V": {"mean": -0.809, "standard_error": 0.083, "cells": 127, "mean_from_the_stack_with_no_layer": -0.547}, "r2SCAN": {"vacuum_step_hafnia_less_silica_eV": -0.459, "slab_gap_eV": 4.11, "highest_filled_state_shares": {"O": 0.88, "Si": 0.0, "Hf": 0.07, "Eu": 0.05, "Rb": 0.0}, "lowest_empty_state_shares": {"O": 0.35, "Si": 0.12, "Hf": 0.21, "Eu": 0.3, "Rb": 0.02}, "threshold_shift_V": -0.818, "largest_force_left_eV_per_angstrom": 0.328, "dopants": {"Eu": {"effective_coordination_number": 5.17, "oxygen_bond_angstrom": 2.278, "share_of_its_oxygens_on_Si": 0.33, "share_of_its_oxygens_on_Hf": 0.63}, "Rb": {"effective_coordination_number": 4.71, "oxygen_bond_angstrom": 2.869, "share_of_its_oxygens_on_Si": 0.9, "share_of_its_oxygens_on_Hf": 0.1}}, "Si_O_Si_bridges": 43, "oxygens_on_one_Si": 10, "O_O_bonds": 0}, "structure_from_the_learned_potentials": {"cell_angstrom": [10.5, 10.5, 29.0], "elements": "O O O O O O Si O Si Si Si O O O O O Si Si Si O O O O O O Si Si Si O O O Si O O O O Si O O O O Si O O O O Si Si O O Si Si O O Si O O O O O Si Si Si Si O O O Si O O O Si O O Hf O O Hf Hf Hf O O O Hf O O O O Hf O O O Hf O O Hf O O O O Hf O Hf O O Hf O O O O O O Hf Hf Hf O Hf Hf O O O Hf Hf O Hf O O O Hf O Hf O O O O O O O O Hf Hf O O Hf Eu O O O Eu Rb O O Eu Rb Eu O O O O Eu Eu O", "tags": "010001100100101110101101100111011110100001101111011100001100000110101010222211121121122122122121222111221222211122111111122211121211212121222211111111111111111111", "positions_angstrom": [[2.609, 7.785, 8.059], [7.478, 1.636, 14.041], [5.663, 5.964, 8.276], [4.306, 8.141, 6.111], [8.296, 1.01, 5.948], [6.463, 9.88, 14.904], [8.113, 9.741, 11.019], [8.242, 5.737, 7.271], [5.286, 4.387, 8.21], [2.23, 6.603, 11.294], [10.488, 8.053, 6.225], [6.395, 3.799, 7.201], [3.856, 2.738, 11.73], [2.153, 3.563, 5.491], [5.143, 3.97, 9.786], [1.448, 9.398, 9.732], [3.699, 3.864, 10.57], [8.825, 5.439, 5.785], [1.272, 7.994, 8.92], [3.838, 4.085, 7.548], [5.06, 0.957, 10.199], [3.266, 5.338, 11.195], [0.274, 1.742, 5.781], [9.068, 5.644, 12.066], [2.966, 0.223, 11.561], [6.728, 1.001, 6.278], [0.624, 3.317, 6.025], [2.106, 9.415, 11.22], [7.751, 6.568, 9.55], [9.273, 0.235, 10.535], [6.477, 1.127, 7.906], [5.862, 0.149, 9.053], [1.414, 6.571, 12.699], [6.964, 9.731, 9.836], [8.595, 2.613, 9.523], [6.797, 8.0, 7.295], [1.028, 3.392, 9.165], [1.538, 8.068, 5.707], [9.853, 0.628, 7.976], [2.889, 5.972, 6.036], [6.051, 10.086, 5.854], [0.808, 7.961, 13.398], [2.603, 3.401, 9.522], [4.785, 4.361, 5.131], [9.701, 7.714, 13.685], [0.324, 4.454, 10.111], [4.293, 1.159, 11.622], [9.607, 1.374, 9.409], [9.567, 6.902, 5.487], [8.682, 8.257, 11.317], [6.593, 0.356, 13.625], [8.608, 7.127, 12.508], [9.976, 4.324, 5.455], [4.895, 9.647, 8.176], [7.15, 6.618, 8.088], [6.222, 2.207, 5.294], [0.934, 9.167, 12.301], [8.93, 3.553, 14.983], [7.487, 4.775, 5.022], [0.604, 3.731, 7.58], [3.409, 4.463, 6.014], [5.507, 8.925, 6.857], [6.265, 3.812, 5.58], [8.452, 2.064, 15.315], [1.233, 6.818, 10.039], [0.049, 7.833, 7.877], [0.625, 1.905, 9.681], [2.859, 7.511, 6.476], [7.231, 6.982, 13.283], [9.984, 9.557, 5.876], [5.158, 0.778, 12.928], [9.77, 0.587, 6.369], [8.883, 3.632, 21.964], [1.89, 8.884, 21.971], [7.133, 10.297, 22.449], [3.633, 1.238, 23.978], [1.898, 4.658, 18.252], [6.186, 3.62, 16.819], [3.634, 0.85, 18.646], [5.385, 2.384, 23.552], [0.168, 4.694, 20.321], [7.119, 7.667, 20.217], [3.639, 8.929, 23.929], [0.049, 5.492, 18.263], [7.397, 1.965, 16.631], [1.886, 6.162, 22.161], [7.136, 6.488, 23.973], [0.094, 9.545, 20.164], [7.135, 5.047, 22.448], [1.886, 3.634, 21.967], [1.423, 7.231, 18.708], [5.388, 3.63, 21.965], [3.634, 10.296, 22.453], [3.677, 7.612, 20.08], [8.885, 8.881, 21.967], [7.16, 6.133, 18.772], [0.137, 6.488, 23.976], [5.384, 0.91, 22.164], [7.136, 1.239, 23.974], [7.832, 9.459, 17.858], [1.932, 3.36, 19.807], [2.15, 2.006, 18.034], [8.884, 2.385, 23.549], [3.636, 3.679, 23.923], [5.227, 9.98, 18.147], [1.887, 7.633, 23.553], [1.886, 0.911, 22.163], [0.135, 1.239, 23.976], [3.637, 6.486, 23.974], [5.565, 7.293, 18.31], [5.239, 2.081, 18.061], [3.641, 4.748, 20.345], [0.135, 10.298, 22.452], [3.636, 5.047, 22.447], [8.705, 8.846, 19.668], [0.466, 1.996, 20.098], [5.328, 3.445, 19.91], [1.451, 7.959, 16.68], [6.997, 4.894, 20.301], [0.272, 6.371, 16.451], [3.682, 2.22, 20.138], [5.386, 7.634, 23.549], [1.885, 2.384, 23.551], [0.134, 8.93, 23.927], [5.382, 8.69, 19.868], [3.651, 10.114, 20.318], [7.106, 2.395, 19.786], [8.885, 0.908, 22.161], [1.989, 8.771, 19.869], [5.384, 8.882, 21.964], [7.017, 0.812, 18.454], [7.025, 10.164, 20.262], [5.386, 6.159, 22.159], [3.448, 7.504, 16.654], [7.133, 8.93, 23.924], [7.632, 4.916, 17.197], [7.135, 3.681, 23.925], [9.083, 6.925, 18.855], [0.132, 3.681, 23.922], [0.135, 5.049, 22.449], [8.886, 7.634, 23.552], [8.886, 6.16, 22.162], [2.23, 9.836, 18.134], [9.21, 2.89, 19.915], [8.665, 9.121, 15.815], [7.337, 7.41, 16.081], [3.059, 8.044, 11.331], [5.285, 4.694, 18.279], [5.447, 8.425, 16.424], [0.522, 3.723, 13.128], [8.976, 1.032, 18.879], [1.557, 8.389, 14.707], [3.54, 6.119, 18.505], [5.619, 7.296, 11.09], [8.772, 4.733, 10.112], [9.536, 0.912, 15.678], [5.929, 4.432, 15.132], [9.698, 3.672, 18.182], [10.449, 9.252, 16.993], [7.774, 5.543, 14.984], [0.311, 0.804, 17.781], [7.403, 10.151, 12.401]]}, "structure_after_r2SCAN": {"cell_angstrom": [10.5, 10.5, 29.0], "elements": "O O O O O O Si O Si Si Si O O O O O Si Si Si O O O O O O Si Si Si O O O Si O O O O Si O O O O Si O O O O Si Si O O Si Si O O Si O O O O O Si Si Si Si O O O Si O O O Si O O Hf O O Hf Hf Hf O O O Hf O O O O Hf O O O Hf O O Hf O O O O Hf O Hf O O Hf O O O O O O Hf Hf Hf O Hf Hf O O O Hf Hf O Hf O O O Hf O Hf O O O O O O O O Hf Hf O O Hf Eu O O O Eu Rb O O Eu Rb Eu O O O O Eu Eu O", "tags": "010001100100101110101101100111011110100001101111011100001100000110101010222211121121122122122121222111221222211122111111122211121211212121222211111111111111111111", "positions_angstrom": [[2.609, 7.785, 8.059], [7.278, 1.849, 14.003], [5.663, 5.964, 8.276], [4.306, 8.141, 6.111], [8.296, 1.01, 5.948], [6.308, 10.064, 14.859], [8.095, 9.835, 11.046], [8.242, 5.737, 7.271], [5.286, 4.387, 8.21], [2.189, 6.707, 11.368], [10.488, 8.053, 6.225], [6.395, 3.799, 7.201], [3.786, 2.828, 11.704], [2.153, 3.563, 5.491], [5.078, 4.04, 9.802], [1.414, 9.431, 9.689], [3.625, 4.004, 10.597], [8.825, 5.439, 5.785], [1.267, 7.998, 8.924], [3.838, 4.085, 7.548], [4.926, 1.053, 10.094], [3.258, 5.466, 11.296], [0.274, 1.742, 5.781], [8.768, 5.733, 12.358], [2.862, 0.338, 11.504], [6.728, 1.001, 6.278], [0.624, 3.317, 6.025], [2.021, 9.516, 11.195], [7.713, 6.522, 9.572], [9.3, 0.233, 10.51], [6.477, 1.127, 7.906], [5.81, 0.198, 9.052], [1.307, 6.721, 12.74], [6.89, 9.847, 9.921], [8.508, 2.564, 9.522], [6.797, 8.0, 7.295], [0.913, 3.515, 9.189], [1.538, 8.068, 5.707], [9.853, 0.628, 7.976], [2.889, 5.972, 6.036], [6.051, 10.086, 5.854], [0.688, 8.133, 13.39], [2.477, 3.666, 9.568], [4.785, 4.361, 5.131], [9.581, 7.916, 13.683], [0.101, 4.576, 10.035], [4.193, 1.256, 11.534], [9.597, 1.394, 9.401], [9.567, 6.902, 5.487], [8.589, 8.315, 11.296], [6.506, 0.504, 13.566], [8.445, 7.307, 12.577], [9.976, 4.324, 5.455], [4.895, 9.647, 8.176], [7.15, 6.618, 8.088], [6.222, 2.207, 5.294], [0.834, 9.305, 12.267], [8.698, 3.733, 15.024], [7.487, 4.775, 5.022], [0.604, 3.731, 7.58], [3.409, 4.463, 6.014], [5.507, 8.925, 6.857], [6.265, 3.812, 5.58], [8.202, 2.244, 15.325], [1.243, 6.851, 10.068], [0.049, 7.833, 7.877], [0.583, 2.005, 9.684], [2.859, 7.511, 6.476], [7.032, 7.368, 13.309], [9.984, 9.557, 5.876], [5.103, 0.824, 12.784], [9.77, 0.587, 6.369], [8.652, 3.816, 21.941], [1.659, 9.067, 21.948], [6.902, 10.48, 22.427], [3.402, 1.421, 23.955], [1.621, 4.75, 18.213], [5.794, 3.735, 16.736], [3.416, 0.995, 18.645], [5.154, 2.568, 23.529], [-0.003, 4.948, 20.323], [6.892, 7.782, 20.191], [3.408, 9.112, 23.906], [-0.144, 5.756, 18.35], [7.092, 2.152, 16.59], [1.655, 6.345, 22.139], [6.905, 6.671, 23.951], [-0.141, 9.76, 20.059], [6.904, 5.23, 22.425], [1.655, 3.817, 21.944], [1.2, 7.414, 18.729], [5.157, 3.814, 21.942], [3.403, 10.48, 22.43], [3.456, 7.8, 20.072], [8.654, 9.065, 21.945], [6.974, 6.253, 18.694], [-0.094, 6.671, 23.953], [5.153, 1.093, 22.141], [6.904, 1.422, 23.951], [7.698, 9.681, 17.88], [1.696, 3.516, 19.815], [1.929, 2.128, 18.029], [8.653, 2.568, 23.526], [3.405, 3.863, 23.9], [5.024, 10.12, 18.178], [1.656, 7.816, 23.531], [1.654, 1.095, 22.14], [-0.096, 1.423, 23.953], [3.406, 6.669, 23.951], [5.37, 7.419, 18.311], [4.988, 2.192, 18.04], [3.394, 4.898, 20.35], [-0.096, 10.482, 22.429], [3.404, 5.23, 22.425], [8.449, 8.98, 19.686], [0.149, 2.284, 20.033], [5.073, 3.588, 19.916], [1.284, 8.137, 16.676], [6.804, 5.032, 20.247], [0.172, 6.508, 16.469], [3.437, 2.375, 20.122], [5.155, 7.817, 23.527], [1.654, 2.568, 23.529], [-0.097, 9.113, 23.904], [5.179, 8.821, 19.869], [3.407, 10.287, 20.314], [6.794, 2.512, 19.852], [8.654, 1.092, 22.138], [1.78, 8.952, 19.872], [5.152, 9.065, 21.942], [6.792, 0.997, 18.452], [6.826, 10.306, 20.244], [5.155, 6.342, 22.136], [3.243, 7.616, 16.61], [6.902, 9.114, 23.901], [7.167, 5.07, 17.034], [6.904, 3.864, 23.903], [8.842, 7.137, 18.791], [-0.099, 3.864, 23.9], [-0.096, 5.232, 22.426], [8.655, 7.817, 23.53], [8.655, 6.344, 22.139], [2.074, 9.933, 18.1], [8.862, 3.167, 19.904], [8.489, 9.228, 15.704], [7.123, 7.535, 16.095], [2.988, 8.165, 11.386], [4.996, 4.769, 18.27], [5.234, 8.605, 16.397], [0.869, 4.406, 14.732], [8.685, 1.424, 18.794], [1.415, 8.558, 14.714], [3.315, 6.259, 18.49], [5.542, 7.449, 10.998], [8.569, 4.65, 10.402], [9.288, 1.106, 15.707], [5.509, 4.484, 15.011], [9.14, 4.188, 18.271], [10.275, 9.378, 16.919], [7.396, 5.634, 14.844], [0.058, 0.891, 17.83], [7.48, 10.313, 12.457]]}, "run_times": ["melt and quench of 2 cells with the learned potential PET-MAD, 64 runs (162 atoms): 2,958 to 5,435 s each on 4 vCPUs (AMD EPYC, Intel Xeon).", "r²SCAN relaxation in VASP, 127 runs (162 atoms): 1,085 to 6,194 s each on 16 vCPUs (AMD EPYC, Intel Xeon).", "HSE06 single point in VASP, 4 runs (162 atoms): 1,265 to 1,934 s each on 16 vCPUs (AMD EPYC, Intel Xeon)."]}